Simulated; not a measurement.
{"formula": "NiRuGa2", "space_group": "Fm-3m", "property": "Bader charges", "method": {"name": "r²SCAN, with Bader's analysis of the density", "program": "our DFT code", "known_error": "In our tests on over 100 crystals, our DFT code's and VASP's mean charges of an element differed by 0.01 e in the median, and by about 0.3 e at most, in perchlorates, where our DFT code's match a calculation with all the electrons."}, "notes": ["A Bader charge is not an oxidation state: in a salt it's usually smaller, and in an alloy it also counts how the atoms share the space.", "Our own script averages the atoms' charges, and gives any maximum of the density on a bond between two like atoms of a non-metal or metalloid to those atoms.", "Electrons between the atoms, as in an electride, count as an atom's unless the density has a maximum there."], "structure": {"cell": {"a": 5.89}, "sites": [["Ni", "4a", 0, 0, 0], ["Ru", "4b", 0.5, 0.5, 0.5], ["Ga", "8c", 0.25, 0.25, 0.25]], "relaxed_in": "r²SCAN", "starting_structure": "a calculated one from the Alexandria database"}, "values": {"mean_charges_e": {"Ni": -0.2, "Ru": -0.78, "Ga": 0.49}, "mean_basin_volumes_Å3": {"Ni": 11.9, "Ru": 16.7, "Ga": 11.2}}, "ground_state": {"method": "r²SCAN", "program": "our DFT code", "energy_above_hull_meV_per_atom": 59, "magnetic_order": "none"}, "notes_on_the_results": {"notes": ["The remaining notes are on the crystal's structure and ground state.", "Another structure of this formula, one from OQMD in space group P4/mmm, lies 50 meV per atom below the crystal."]}, "run_times": {"this_property": ["Our DFT code, r²SCAN single point with Bader charges (4 atoms, 16×16×16 k-mesh): 14 s on 4 vCPUs (Intel Xeon)."]}}